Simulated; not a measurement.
{"formula": "Y2In3NpTe6", "space_group": "C2/m", "property": "Mössbauer parameters", "of": {"nucleus": "237Np"}, "method": {"name": "r²SCAN+rVV10", "program": "dft", "known_error": "In our tests its isomer shifts missed 6 measured ones by 6 mm/s on average, of a range of 92."}, "notes": ["The parameters are for atoms at rest. They are calculated with harder PAW data than usual. Velocities are for the γ ray of 59.54 keV. The coupling is eQVzz, for the ground level's tabulated quadrupole moment Q of +3886 mb (Stone, IAEA, INDC(NDS)-0833, 2021).", "The isomer shift is against NpAl₂, from the density at the nucleus by a straight line that is fitted to the measured shifts of 6 sites. So few sites, of which only one is in a metal, make the known error itself unsure. The one of Np(VI) was missed by 16 mm/s when it was left out of the fit. We haven't compared this nucleus's calculated couplings with measured ones.", "Spin–orbit coupling is left out, which can move the gradients at and beside In, Np and Te. In our tests it moved some heavy elements' by next to nothing, and Bi's in Bi₂Se₃ by over half.", "The gradients are those of the magnetic state, whose order, uneven filling of the orbitals or slight distortion can give a site a gradient or an asymmetry that the structure's symmetry forbids.", "The remaining notes are on the crystal's structure and ground state.", "A partly filled 5f shell has several states in r²SCAN, and a calculation can end in one that is up to 0.1 eV per atom above the lowest, with another gap and another ranking of the magnetic orders.", "The ground state's moments on neptunium are the spins alone, without the orbital moments that spin–orbit coupling brings. The real moments on neptunium, and their order, may be quite different, or they may vanish.", "The ground state's band edges weren't searched for again with spin–orbit coupling, so its gap with that may be too wide. The ground state's two gaps alone don't show whether spin–orbit coupling has inverted the bands.", "r²SCAN+rVV10 can choose the wrong magnetic order, or give one to a crystal that really has none."], "caution": "The crystal's structure or ground state is in some doubt; see the notes after the results.", "structure": {"cell": {"a": 7.643, "b": 13.226, "c": 8.419, "beta": 107.58}, "sites": [["Y", "4g", 0, 0.1668, 0], ["In", "2c", 0, 0, 0.5], ["In", "4h", 0, 0.3348, 0.5], ["Np", "2b", 0, 0.5, 0], ["Te", "4i", 0.2343, 0, 0.2217], ["Te", "8j", 0.2444, 0.3305, 0.2238]], "relaxed_in": "r²SCAN+rVV10", "starting_structure": "a calculated one from the Alexandria database"}, "values": {"sites": {"Np": {"isomer_shift_mm_per_s": 24, "quadrupole_coupling_mm_per_s": null}}}, "ground_state": {"method": "r²SCAN+rVV10", "program": "dft", "energy_above_hull_meV_per_atom": 26, "magnetic_order": "antiferromagnetic"}, "notes_on_the_results": {"notes": ["At Np the calculation gives a quadrupole coupling eQVzz of −3.01 mm/s, from Vzz = −1.54 at 34° to its shortest bond (to Te) and η = 0.92, with Vzz in 10²¹ V/m².", "No quadrupole coupling is given as a value, since the f shell may be partly filled, and this calculation can't be relied on for which of its orbitals are filled.", "No hyperfine field is given, since at Np it usually comes mostly from the 5f electrons' orbital moment, which needs spin–orbit coupling.", "The remaining notes are on the crystal's structure and ground state.", "In r²SCAN+rVV10, a gap as narrow as this crystal's is often half the real one, or less."]}, "run_times": {"this_property": ["r²SCAN+rVV10 single point with electric field gradients, with its SCF unconverged, 2 runs (24 atoms, 48 k-points, spin-polarised, 800 eV cutoff): 25 to 52 min each on 32 vCPUs (Intel Xeon).", "r²SCAN+rVV10 single point with electric field gradients (24 atoms, 48 k-points, spin-polarised, 800 eV cutoff): 80 min on 32 vCPUs (Intel Xeon).", "Together these used 84 vCPU-hours."]}}